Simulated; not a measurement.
{"material": "amorphous SiO₂/largely crystalline HfO₂ with an oxide layer of 50% Nb and 50% Y", "family": "dipole layers between amorphous silica and largely crystalline hafnia", "design": {"dopant": "Nb", "codopant": "Y", "share": 50}, "added_cations_1e14_per_cm2": {"Nb": 3.63, "Y": 3.63}, "method": "Learned potentials made this structure. NEP89 quenched the two films, and PET-MAD relaxed them, and then, with every mass set to 25 u, melted the middle of the stack at 5000 K, held it at 3200 K for 4.5 ps, cooled it to 1400 K in 9 ps and then to 100 K, and relaxed it. r²SCAN at 500 eV (PAW, Γ point, dipole correction) then relaxed it for up to 12 steps, towards 0.12 eV/Å. Atoms tagged 0 stayed where the potentials put them, and those tagged 2 moved as one body. The undoped stacks' and crystalline oxides' values were calculated beforehand in the DFT code, with the same PAW files. A threshold shift is the vacuum step of a blank, which is the same stack with a layer of HfO₂, less this stack's.", "check_against_measurements": "This method missed its check: for six elements, differences between mean shifts were 0.32 V off, where 0.25 was allowed and predicting no change gives 0.44. That supports a large change's direction, and not its size. The other quantities are unchecked. No measured shift was compared for Nb. Measured with Y alone, in other stacks: −0.14 V for 0.1 nm of its oxide, and −0.22 V for 0.7 nm (Zheng et al., IEEE Transactions on Electron Devices, 2022).", "limits": "There is no silicon channel, gate metal or fixed charge, and the layer was put at the interface by hand. The potentials have no explicit long-range electrostatics. PET-MAD's energies favour large dipoles more than r²SCAN's do, so it probably exaggerates differences between layers. The slab's free faces can set its gap. The melt's height is fixed by an assumed volume for each oxide, which the added thickness mostly repeats.", "note": "This is one small glass. Its step scatters from glass to glass by 0.6 to 1.2 V, depending on the layer, so only the mean of many is a prediction. A state's shares are as the DFT code divides it among the atoms, and another division would give other shares.", "zero_of_the_shifts": "The blank only adds HfO₂ to HfO₂, which should shift nothing, yet its vacuum step lies 0.26 ± 0.05 V from that of the stack with no layer, for an unknown cause. So the zero of these shifts is unsure by about that much, and those from the blank were mostly more negative than the measured ones. This layer's mean shift is negative from the blank and positive from the stack with no layer, so the calculation doesn't show which way it moves a threshold.", "threshold_shift_of_all_cells_V": {"mean": -0.158, "standard_error": 0.061, "cells": 126, "mean_from_the_stack_with_no_layer": 0.104}, "r2SCAN": {"vacuum_step_hafnia_less_silica_eV": -2.224, "slab_gap_eV": 3.392, "highest_filled_state_shares": {"O": 0.95, "Si": 0.03, "Hf": 0.0, "Nb": 0.0, "Y": 0.01}, "lowest_empty_state_shares": {"O": 0.35, "Si": 0.0, "Hf": 0.13, "Nb": 0.49, "Y": 0.03}, "threshold_shift_V": 0.675, "largest_force_left_eV_per_angstrom": 0.113, "dopants": {"Nb": {"effective_coordination_number": 4.8, "oxygen_bond_angstrom": 1.934, "share_of_its_oxygens_on_Si": 0.06, "share_of_its_oxygens_on_Hf": 0.72}, "Y": {"effective_coordination_number": 5.43, "oxygen_bond_angstrom": 2.286, "share_of_its_oxygens_on_Si": 0.26, "share_of_its_oxygens_on_Hf": 0.7}}, "Si_O_Si_bridges": 44, "oxygens_on_one_Si": 8, "O_O_bonds": 0}, "structure_from_the_learned_potentials": {"cell_angstrom": [10.5, 10.5, 29.0], "elements": "O O Si O O O O O O O Si O O O Si Si O O Si Si O O Si Si O O Si O Si Si O Si Si Si Si Si O Si Si O Si O Si O O O O O Si O O O O O O Si O O O O O O O Si O O Si O O O O O Hf O O Hf O O O O O Hf Hf Hf O Hf O O O O Hf O O O Hf O O Hf Hf O O O O O O O Hf O O O Hf Hf Hf O O O O O O O O Hf O O O Hf Hf Hf O Hf O Hf O O Hf O O O O Hf Hf Hf O O Nb Y Nb Y Y O O O O O O Y O O O O O Nb O O O Nb O O", "tags": "010111010010110100001001011111000111000000000101000011110111110111111000211212212211112222212211112211211212211121122121221121121222211211221221111111111111111111111111", "positions_angstrom": [[8.918, 8.432, 8.191], [3.26, 0.607, 12.23], [9.775, 1.052, 6.957], [7.038, 9.145, 9.707], [9.49, 8.51, 10.727], [5.478, 0.454, 10.847], [4.837, 8.443, 7.789], [8.78, 4.607, 11.49], [6.283, 1.078, 8.405], [0.777, 1.049, 6.37], [5.75, 8.005, 12.712], [5.702, 6.305, 5.361], [0.913, 10.272, 10.357], [4.803, 6.599, 9.745], [7.134, 6.383, 6.233], [0.116, 9.39, 11.449], [3.78, 4.45, 5.106], [2.109, 9.531, 5.245], [1.842, 8.138, 6.087], [5.511, 2.351, 7.759], [7.183, 8.766, 12.885], [2.535, 3.349, 7.06], [4.111, 5.93, 5.757], [8.094, 4.963, 10.059], [6.579, 3.515, 7.537], [1.134, 8.467, 12.3], [0.498, 1.23, 9.771], [4.251, 4.702, 11.545], [9.145, 5.166, 12.987], [8.359, 8.157, 9.65], [4.159, 5.885, 7.38], [8.142, 3.76, 7.259], [2.794, 3.078, 8.629], [8.987, 1.218, 11.714], [2.636, 4.563, 11.288], [1.191, 6.902, 12.755], [8.94, 2.442, 6.658], [2.239, 0.499, 5.943], [9.228, 8.556, 6.601], [8.087, 7.658, 5.831], [5.133, 6.892, 8.224], [8.111, 5.044, 6.234], [3.501, 2.99, 5.795], [4.367, 2.756, 8.828], [4.866, 2.257, 6.285], [10.208, 2.032, 10.966], [2.849, 6.98, 5.438], [6.514, 4.62, 10.242], [3.508, 9.333, 8.118], [3.264, 0.193, 7.225], [6.653, 6.576, 7.775], [2.259, 8.384, 7.656], [8.166, 6.57, 9.871], [1.831, 6.798, 14.286], [2.108, 3.448, 12.29], [4.092, 10.179, 11.215], [0.204, 7.961, 6.143], [2.445, 4.3, 9.673], [7.991, 0.918, 10.475], [6.012, 6.599, 11.954], [4.534, 8.811, 12.043], [9.789, 10.44, 12.376], [8.663, 4.085, 8.77], [6.688, 0.261, 9.806], [3.536, 9.709, 9.711], [9.728, 4.05, 13.972], [5.393, 5.594, 10.871], [1.817, 1.903, 9.16], [10.154, 6.419, 12.738], [9.102, 10.183, 6.348], [2.8, 1.732, 5.013], [9.939, 0.973, 8.577], [10.354, 8.032, 23.561], [6.576, 10.083, 18.276], [1.553, 10.438, 20.383], [6.854, 2.784, 23.563], [2.35, 6.17, 16.812], [1.607, 4.078, 23.935], [3.354, 1.309, 22.174], [3.182, 3.208, 17.866], [10.352, 9.284, 21.977], [3.354, 2.783, 23.561], [3.328, 9.779, 19.828], [9.261, 6.146, 18.643], [1.827, 2.727, 20.382], [7.868, 7.804, 14.52], [8.604, 1.639, 23.987], [3.354, 6.56, 22.175], [6.855, 6.559, 22.175], [8.602, 9.328, 23.935], [8.604, 5.447, 22.462], [5.724, 7.672, 19.002], [10.355, 6.562, 22.171], [1.603, 1.637, 23.985], [7.533, 1.091, 14.695], [7.224, 7.851, 16.446], [0.192, 4.875, 19.432], [6.978, 8.832, 19.96], [3.354, 8.033, 23.562], [5.104, 1.637, 23.987], [7.782, 5.058, 17.883], [1.248, 1.39, 15.532], [10.354, 1.31, 22.175], [3.609, 0.531, 18.305], [6.318, 2.716, 18.037], [5.105, 6.887, 23.987], [4.961, 3.257, 16.363], [6.853, 9.283, 21.979], [10.353, 4.034, 21.981], [0.179, 7.606, 17.967], [6.897, 4.233, 19.579], [6.724, 1.312, 19.464], [6.855, 8.032, 23.562], [8.649, 7.892, 19.544], [1.142, 0.023, 17.696], [5.1, 4.078, 23.936], [8.601, 4.079, 23.937], [10.322, 5.234, 16.896], [6.854, 1.31, 22.175], [2.935, 8.036, 19.183], [8.606, 6.887, 23.987], [5.104, 0.197, 22.462], [8.384, 5.375, 20.36], [2.738, 5.272, 19.343], [3.354, 4.033, 21.977], [1.499, 4.596, 17.858], [3.629, 3.51, 19.983], [1.603, 0.197, 22.46], [0.659, 2.678, 18.031], [5.104, 5.447, 22.463], [5.103, 9.327, 23.935], [8.603, 0.198, 22.462], [6.854, 4.032, 21.979], [4.326, 7.991, 16.758], [4.121, 6.578, 18.447], [1.602, 9.328, 23.933], [2.049, 6.043, 11.694], [5.128, 5.191, 20.105], [3.354, 9.282, 21.978], [10.354, 2.783, 23.563], [10.428, 2.989, 20.014], [1.603, 5.448, 22.463], [1.603, 6.887, 23.987], [5.372, 2.57, 20.303], [5.876, 9.031, 16.794], [10.316, 9.45, 19.327], [2.308, 1.439, 17.216], [2.758, 2.091, 13.745], [3.929, 6.168, 15.12], [6.058, 10.307, 15.469], [9.06, 1.814, 15.764], [4.891, 5.231, 17.017], [8.318, 2.636, 19.838], [3.918, 4.007, 14.794], [8.777, 9.845, 14.997], [8.64, 4.095, 15.774], [9.618, 7.154, 15.311], [3.756, 1.627, 15.898], [5.294, 10.358, 20.392], [7.915, 5.831, 13.91], [5.545, 7.524, 14.286], [0.735, 7.325, 16.099], [8.304, 0.006, 20.294], [9.215, 10.369, 17.666], [8.069, 1.738, 12.932], [10.154, 0.175, 16.151], [0.862, 9.089, 15.665], [6.65, 2.839, 15.296]]}, "structure_after_r2SCAN": {"cell_angstrom": [10.5, 10.5, 29.0], "elements": "O O Si O O O O O O O Si O O O Si Si O O Si Si O O Si Si O O Si O Si Si O Si Si Si Si Si O Si Si O Si O Si O O O O O Si O O O O O O Si O O O O O O O Si O O Si O O O O O Hf O O Hf O O O O O Hf Hf Hf O Hf O O O O Hf O O O Hf O O Hf Hf O O O O O O O Hf O O O Hf Hf Hf O O O O O O O O Hf O O O Hf Hf Hf O Hf O Hf O O Hf O O O O Hf Hf Hf O O Nb Y Nb Y Y O O O O O O Y O O O O O Nb O O O Nb O O", "tags": "010111010010110100001001011111000111000000000101000011110111110111111000211212212211112222212211112211211212211121122121221121121222211211221221111111111111111111111111", "positions_angstrom": [[8.918, 8.432, 8.191], [3.231, 0.636, 12.102], [9.775, 1.052, 6.957], [7.022, 9.137, 9.678], [9.512, 8.495, 10.687], [5.519, 0.463, 10.843], [4.837, 8.443, 7.789], [8.913, 4.544, 11.375], [6.283, 1.078, 8.405], [0.777, 1.049, 6.37], [5.711, 7.953, 12.655], [5.702, 6.305, 5.361], [0.951, 10.237, 10.266], [4.892, 6.59, 9.773], [7.134, 6.383, 6.233], [0.144, 9.387, 11.365], [3.78, 4.45, 5.106], [2.109, 9.531, 5.245], [1.842, 8.138, 6.087], [5.511, 2.351, 7.759], [7.247, 8.433, 12.542], [2.535, 3.349, 7.06], [4.111, 5.93, 5.757], [8.101, 4.966, 10.046], [6.579, 3.515, 7.537], [1.178, 8.481, 12.209], [0.552, 1.207, 9.714], [4.162, 4.449, 11.297], [9.263, 5.115, 12.851], [8.344, 8.156, 9.644], [4.159, 5.885, 7.38], [8.142, 3.76, 7.259], [2.794, 3.078, 8.629], [9.049, 1.235, 11.596], [2.545, 4.559, 11.141], [1.267, 6.906, 12.578], [8.94, 2.442, 6.658], [2.239, 0.499, 5.943], [9.228, 8.556, 6.601], [8.087, 7.658, 5.831], [5.133, 6.892, 8.224], [8.111, 5.044, 6.234], [3.501, 2.99, 5.795], [4.367, 2.756, 8.828], [4.866, 2.257, 6.285], [10.283, 2.036, 10.894], [2.849, 6.98, 5.438], [6.548, 4.616, 10.379], [3.508, 9.333, 8.118], [3.264, 0.193, 7.225], [6.653, 6.576, 7.775], [2.259, 8.384, 7.656], [8.11, 6.58, 9.909], [1.943, 6.742, 14.076], [1.922, 3.534, 12.173], [4.12, 10.197, 11.166], [0.204, 7.961, 6.143], [2.299, 4.325, 9.544], [8.038, 0.891, 10.393], [5.472, 6.391, 12.239], [4.549, 8.854, 12.035], [9.836, 10.458, 12.285], [8.663, 4.085, 8.77], [6.706, 0.252, 9.777], [3.562, 9.697, 9.698], [9.868, 4.021, 13.839], [5.299, 5.488, 10.894], [1.892, 1.849, 9.146], [10.244, 6.387, 12.581], [9.102, 10.183, 6.348], [2.8, 1.732, 5.013], [9.939, 0.973, 8.577], [10.484, 7.913, 23.178], [6.611, 9.934, 17.866], [1.746, 10.282, 20.004], [6.983, 2.665, 23.18], [2.445, 6.028, 16.527], [1.736, 3.958, 23.552], [3.484, 1.19, 21.79], [3.287, 3.042, 17.563], [10.482, 9.164, 21.594], [3.484, 2.664, 23.178], [3.485, 9.523, 19.444], [9.36, 6.022, 18.32], [1.93, 2.557, 20.043], [7.983, 7.736, 14.301], [8.734, 1.519, 23.604], [3.484, 6.441, 21.792], [6.985, 6.44, 21.792], [8.732, 9.208, 23.552], [8.734, 5.328, 22.079], [5.536, 7.659, 18.999], [10.485, 6.442, 21.788], [1.733, 1.517, 23.602], [7.574, 1.051, 14.472], [7.312, 7.81, 16.237], [0.288, 4.726, 19.098], [7.058, 8.73, 19.578], [3.484, 7.914, 23.179], [5.233, 1.518, 23.604], [7.853, 4.977, 17.55], [1.283, 1.287, 15.262], [10.483, 1.191, 21.792], [3.707, 0.269, 17.885], [6.451, 2.595, 17.657], [5.234, 6.768, 23.604], [5.005, 3.172, 16.055], [6.983, 9.163, 21.596], [10.483, 3.915, 21.598], [0.289, 7.48, 17.697], [6.994, 4.098, 19.238], [6.844, 1.176, 19.055], [6.985, 7.913, 23.179], [8.705, 7.757, 19.187], [1.185, -0.109, 17.369], [5.23, 3.959, 23.553], [8.73, 3.96, 23.554], [10.418, 5.126, 16.609], [6.984, 1.191, 21.792], [2.823, 7.835, 18.857], [8.736, 6.767, 23.604], [5.234, 0.078, 22.079], [8.492, 5.24, 20.009], [2.811, 5.086, 19.05], [3.483, 3.914, 21.594], [1.588, 4.453, 17.53], [3.728, 3.336, 19.64], [1.732, 0.078, 22.077], [0.756, 2.538, 17.71], [5.233, 5.328, 22.08], [5.233, 9.208, 23.552], [8.732, 0.079, 22.079], [6.983, 3.913, 21.596], [4.363, 7.87, 16.549], [4.146, 6.45, 18.195], [1.732, 9.208, 23.55], [2.145, 6.109, 11.492], [5.223, 5.054, 19.763], [3.484, 9.162, 21.595], [10.484, 2.664, 23.18], [10.528, 2.837, 19.663], [1.733, 5.328, 22.08], [1.732, 6.768, 23.604], [5.52, 2.469, 19.911], [5.881, 8.951, 16.341], [10.444, 9.296, 19.022], [2.397, 1.276, 16.907], [2.7, 2.13, 13.532], [4.034, 6.095, 14.85], [6.051, 10.303, 15.083], [9.093, 1.715, 15.573], [4.966, 5.129, 16.738], [8.432, 2.518, 19.464], [3.947, 3.95, 14.526], [8.795, 9.754, 14.71], [8.666, 3.982, 15.554], [9.687, 7.042, 15.106], [3.799, 1.54, 15.57], [5.419, 10.301, 20.019], [7.978, 5.747, 13.713], [5.651, 7.719, 14.304], [0.83, 7.217, 15.843], [8.423, -0.11, 19.928], [9.268, 10.208, 17.379], [8.132, 1.805, 12.777], [10.201, 0.064, 15.878], [0.893, 8.975, 15.368], [6.693, 2.799, 15.0]]}, "run_times": ["melt and quench of 2 cells with the learned potential PET-MAD, 64 runs (168 atoms): 2,430 to 6,181 s each on 4 vCPUs (AMD EPYC, Intel Xeon).", "r²SCAN relaxation, 128 runs (168 atoms): 105 to 1,023 s each on 16 vCPUs (AMD EPYC, Intel Xeon).", "HSE06 single point, 4 runs (168 atoms): 433 to 1,474 s each on 16 vCPUs (AMD EPYC, Intel Xeon)."]}